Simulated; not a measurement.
{"formula": "CsScSnF6", "space_group": "P3", "property": "electric field gradients and quadrupole couplings", "method": {"name": "r²SCAN", "program": "dft", "known_error": "In our tests on 74 crystals, 83 quadrupole couplings of various elements lay typically 10% from the measured ones, and within 25% four times in five, though small ones can be far off."}, "notes": ["The gradients are for atoms at rest. Vzz is the tensor's principal value of largest size. A coupling is the size of eQVzz/h, for the isotope's tabulated quadrupole moment Q (Stone, IAEA, INDC(NDS)-0833, 2021). A site's number counts its element's sites in the structure's order.", "Spin–orbit coupling is left out, which can move the gradients at and beside Sn. In our tests it moved some heavy elements' by next to nothing, and Bi's in Bi₂Se₃ by over half.", "The remaining notes are on the crystal's structure and ground state.", "The gap of a halide in r²SCAN is typically 25 to 35% too narrow, by our tests."], "values": {"sites": {"Cs": {"Vzz_1e21_V_per_m2": -4.03, "asymmetry": 0.0, "isotope": "133Cs", "quadrupole_coupling_size_MHz": 0.334, "highest_NQR_line_MHz": 0.072}, "Sc": {"Vzz_1e21_V_per_m2": 3.05, "asymmetry": 0.0, "Vzz_axis": "along c", "isotope": "45Sc", "quadrupole_coupling_size_MHz": 16.2, "highest_NQR_line_MHz": 3.47}, "Sn": {"Vzz_1e21_V_per_m2": -15.3, "asymmetry": 0.0}, "F1": {"Vzz_1e21_V_per_m2": 5.98, "asymmetry": 0.38}, "F2": {"Vzz_1e21_V_per_m2": -1.8, "asymmetry": 0.64}}}, "structure": {"cell": {"a": 5.971, "c": 5.796}, "sites": [["Cs", "1a", 0, 0, 0], ["Sc", "1b", "1/3", "2/3", 0.4314], ["Sn", "1c", "2/3", "1/3", 0.4813], ["F", "3d", -0.0115, 0.4587, 0.2391], ["F", "3d", 0.112, 0.7604, 0.6046]], "relaxed_in": "r²SCAN", "starting_structure": "a calculated one from the Alexandria database"}, "ground_state": {"method": "r²SCAN", "program": "dft", "energy_above_hull_meV_per_atom": 68, "magnetic_order": "none"}, "run_times": {"this_property": ["r²SCAN single point with electric field gradients (9 atoms, 300 k-points): 22 s on 4 vCPUs (Intel Xeon)."]}}